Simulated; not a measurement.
{"formula": "KNiF3", "space_group": "Pm-3m", "property": "the elastic constants, and the bulk, shear and Young's moduli", "method": {"name": "small strains, starting from the crystal as relaxed in optB86b-vdW", "program": "VASP 6.6.1", "run_in": "optB86b-vdW", "as_run": ["VASP strained the relaxed crystal, in optB86b-vdW."], "in_general": "The cell is strained slightly along each independent direction, its atoms are relaxed, and the elastic constants are read from the stresses, in the ground state's own method and magnetic order. The moduli are Hill's means for a dense polycrystal at 0 K. They say how a perfect crystal gives at first, and nothing of when it yields or breaks. Our DFT code, VASP or ABINIT gives the forces and stresses, and our own scripts fit the constants to them. Outside our DFT code they also relax the atoms, and they correct VASP's stress for its cutoff."}, "notes": ["VASP strained the relaxed crystal, in optB86b-vdW."], "values": {"bulk_modulus_in_GPa": 84, "shear_modulus_in_GPa": 43, "Young's_modulus_in_GPa": 111}, "structure": {"cell": {"a": 4.006}, "sites": [["K", "1a", 0, 0, 0], ["Ni", "1b", 0.5, 0.5, 0.5], ["F", "3c", 0, 0.5, 0.5]], "relaxed_in": "optB86b-vdW", "starting_structure": "a measured one from the Crystallography Open Database"}, "notes_on_the_results": {"notes": ["Elastic constants in GPa (atoms relaxed under strains of about 1%): C₁₁ = 161, C₁₂ = 45.8, C₄₄ = 35.8.", "A polycrystal, by Hill's mean: bulk modulus 84.1 GPa, shear modulus 43.3 GPa, Young's modulus 111 GPa, Poisson's ratio 0.28."]}, "run_times": {"this_calculation": ["The learned potential PET-OMat, finite-difference Hessian to precondition DFT's relaxation, 3 runs (10 atoms): 1 s each on 4 vCPUs (AMD EPYC), summing to 3 s.", "VASP, optB86b-vdW relaxation in a fixed cell for the elastic constants, 3 runs (10 atoms, 5×5×5 k-mesh, spin-polarised, 1 step): 62 s to 2.0 min each on 16 vCPUs, summing to 5.0 min.", "Together these used 79 vCPU-minutes."]}}